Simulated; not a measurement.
{"formula": "NiCoAsO6", "space_group": "P-31c", "property": "magnetic ground state among collinear orders", "method": {"name": "r²SCAN+U (U = 2.4 eV on Ni and 2.3 eV on Co)", "program": "dft", "known_error": "On oxides and halides with a U in our tests, it told rightly whether a magnet has a net moment or is an antiferromagnet in 158 of 184, missed measured ordered moments by 0.3 μB on average, and gave an order to 10 of 11 that really have none. Its competing phases and elements may have used one too. Put on one zero, their energies agreed within 0.13 meV per atom in nine of ten, but about one magnetic run in fifty ended in another state."}, "notes": ["The moments are spins alone, and a site's is that within a sphere whose radius is about 0.4 of its atom's shortest bond."], "caution": "Some of these results are doubtful; see the notes after them.", "values": {"magnetic_order": "ferromagnetic", "kind_of_order_is_decided_in_this_method": true, "net_moment_μB_per_formula_unit": 4.0, "magnetisation_T": 0.55, "site_moments_μB": {"Ni": 1.77, "Co": 0.91, "O": 0.19}, "spin_polarisation_at_fermi_level_percent": -100, "whole_band_gap_of_the_insulating_spin_eV": 2.05, "list_of_orders": [{"order": "parallel spins", "energy_meV_per_magnetic_atom": 0}, {"order": "spins opposed in half of the Co–Ni pairs at 3.49 Å, all of the Ni–Ni pairs at 4.26 Å and none of the Co–Co pairs at 5.08 Å", "energy_meV_per_magnetic_atom": 25}, {"order": "spins opposed in half of the Co–Ni pairs at 3.49 Å, none of the Ni–Ni pairs at 4.26 Å and all of the Co–Co pairs at 5.08 Å", "energy_meV_per_magnetic_atom": 41}, {"order": "Co opposed to Ni (spins opposed in all of the Co–Ni pairs at 3.49 Å, none of the Ni–Ni pairs at 4.26 Å and none of the Co–Co pairs at 5.08 Å)", "energy_meV_per_magnetic_atom": 49}]}, "structure": {"cell": {"a": 4.79, "c": 8.529}, "sites": [["Ni", "2b", 0, 0, 0], ["Co", "2c", "1/3", "2/3", 0.25], ["As", "2d", "2/3", "1/3", 0.25], ["O", "12i", 0.0041, 0.3549, 0.6348]], "relaxed_in": "r²SCAN+U (U = 2.4 eV on Ni and 2.3 eV on Co)", "starting_structure": "a calculated one from the Alexandria database"}, "ground_state": {"method": "r²SCAN+U", "program": "dft", "energy_above_hull_meV_per_atom": 129}, "notes_on_the_results": {"notes": ["By their coarse meshes of k-points, the list's energies can be several meV off.", "The polarisation is averaged over about 0.1 eV, and is negative since it favours the minority spin.", "This is the lowest state found from 16 collinear starts. The list's distances and energies, per Ni or Co atom, are from rougher runs with fewer k-points, on the structure relaxed from parallel spins. With the two compared states relaxed and with the full k-points, the best other state of short period lies 23 meV per Ni or Co atom higher. An order that turns over less often, as with two layers up and two down, lies closer to parallel spins, at +20 meV per Ni or Co atom with the full k-points, but isn't counted as the best other state. The list leaves out further states, from +43 up.", "The Ni and Co ions lie on a symmetry axis and, by a rough count from the net moment, may have their d level partly filled, and no run started from a Jahn–Teller distortion that alternates from ion to ion. So r²SCAN+U could have missed a gap that needs such a distortion, or an order of the orbitals or charges.", "The electrons with a U may settle in several states, and this is the lowest that a search found in this cell.", "It is a half-metal, with its gap in the majority spin.", "The crystal comes out as a metal with its U, which suits insulators: a U favours moments, and an order of charges or orbitals that would open a gap can be missed."]}}